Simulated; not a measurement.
{"material": "amorphous Sb₂₂As₁₃P₁₀Se₅₅", "family": "selector and phase-change alloys", "design": {"base": "Se", "second": "P", "second_percent": 10, "third": "As", "third_percent": 13, "fourth": "Sb", "fourth_percent": 22}, "nominal_atomic_percent": {"As": 13.0, "P": 10.0, "Sb": 22.0, "Se": 55.0}, "method": "One cell of this glass, which learned potentials quenched from the melt and DFT then relaxed. One cell's values scatter about the glass's. The melts were cooled under a load, which was chosen to bring six trial glasses near their measured densities. So fast a quench leaves more disorder than a real glass has, and the composition may really crystallise or unmix. VASP then calculated the cells in r²SCAN+rVV10 at one k-point, without spin. A cell counts as relaxed if no force is over 0.15 eV/Å. A learned potential proposes how the ions follow a strain or a field, and directions in which it slides are pinned. That can leave one cell's modulus a fifth too high. The moduli are Voigt's averages, an upper bound. Neighbours are counted within 0.4 Å of the sum of their covalent radii but not across four-membered rings, and their means are over the atoms. The mean bond length averages each kind of bond's median. The formation energy is from the elements' crystals and molecules, whose runs had their own cutoff and k-meshes, with no correction. The electrons' responses are plain r²SCAN's. The spectrum is of independent electrons on a finer mesh, with the empty bands raised by HSE06's shift. Tauc's line is fitted where α is 100,000 to 400,000 per cm. The index is at 1550 nm, from that spectrum alone. The index leaves out the defects' absorption, below the Tauc gap or under 0.25 eV in r²SCAN. A nearly gapless cell's index can be a fifth from the others'.", "check_against_measurements": {"summary": "Against measurements on chalcogenide films and glasses, this method's mean error, and its root-mean-square error in a change, were: density 3% low and 4% (32 cases, and 1 with no value); Young's modulus 14% low and 20% (32 cases); index 7% high and 11% (18 cases); dielectric constant κ 4% high and 24% (8 cases, and 2 with no value); Tauc gap 22% low and 29% (27 cases). Over amorphous materials of all sorts, they were 1% high and 2% for 50 bond lengths, and 1% high and 13% for 53 coordination numbers. Between like materials the Tauc gap did no better than predicting no change. There were too few cases to judge dielectric constant κ. No formation energy or thermal conductivity was compared.", "properties": {"density": {"bar": "met", "least_change_taken_as_resolved": "10%"}, "Young's modulus": {"bar": "missed, with an error in a change of 20%, against a bar of 13% and 44% for predicting no change", "least_change_taken_as_resolved": "22%"}, "refractive index": {"bar": "missed, with an error in a change of 11%, against a bar of 3.5% and 22% for predicting no change", "least_change_taken_as_resolved": "13%"}, "mean bond length": {"bar": "missed, with an error in a change of 2.7% among films, against a bar of 2% and 22% for predicting no change", "least_change_taken_as_resolved": "4%"}, "mean coordination number": {"bar": "missed, with an error in a change of 13% (15% among films), against a bar of 10% and 69% for predicting no change", "least_change_taken_as_resolved": "17%"}}, "failed": {"Tauc gap, between like materials": "an error in a change of 29%, against a bar of 9% and 24% for predicting no change"}}, "atoms_in_the_cell": {"As": 13, "P": 10, "Sb": 21, "Se": 54}, "density_g_per_cm3": 4.618, "youngs_modulus_gpa": 15.643, "mean_coordination": 2.49, "mean_bond_length_angstrom": 2.51, "formation_energy_ev_per_atom": -0.09, "bulk_modulus_gpa": 13.642, "shear_modulus_gpa": 5.976, "failures": [], "structure_from_the_learned_potential": {"cubic_cell_side_angstrom": 14.305, "positions_angstrom": {"As": [[8.127, 1.505, 9.156], [14.106, 12.485, 2.969], [7.51, 4.922, 4.092], [9.929, 9.285, 9.833], [10.289, 6.963, 1.893], [12.135, 9.854, 5.964], [8.906, 10.018, 6.071], [6.146, 9.423, 10.398], [8.691, 10.34, 3.609], [4.311, 7.77, 12.926], [8.269, 14.039, 10.843], [1.421, 4.158, 8.82], [3.28, 3.768, 14.219]], "P": [[12.581, 13.891, 4.02], [1.873, 3.395, 11.04], [9.074, 0.349, 14.068], [12.745, 0.12, 0.303], [0.061, 4.239, 12.057], [11.777, 0.83, 2.217], [4.945, 10.135, 12.324], [10.109, 6.842, 10.066], [12.481, 6.446, 1.003], [3.012, 9.998, 11.19]], "Sb": [[6.276, 11.302, 1.139], [5.124, 12.889, 12.055], [5.236, 8.8, 5.865], [11.664, 0.334, 11.112], [4.584, 12.712, 5.107], [1.304, 7.164, 7.173], [1.332, 7.607, 13.717], [8.436, 4.017, 7.256], [1.256, 10.98, 5.932], [4.988, 0.787, 1.814], [12.062, 6.023, 8.542], [4.275, 3.061, 5.029], [12.08, 10.914, 2.086], [0.363, 14.096, 9.113], [12.222, 2.754, 5.23], [8.485, 6.814, 13.26], [4.115, 7.027, 2.294], [13.64, 10.641, 10.02], [0.929, 4.995, 3.581], [4.173, 0.838, 8.31], [7.954, 3.737, 11.892]], "Se": [[3.196, 10.645, 4.217], [9.115, 5.107, 0.884], [14.048, 9.189, 4.668], [14.136, 4.384, 5.862], [9.862, 2.733, 10.402], [9.53, 0.568, 2.084], [10.526, 8.4, 5.058], [12.83, 1.619, 9.16], [10.15, 13.164, 9.61], [2.821, 13.339, 6.989], [10.825, 6.178, 12.061], [12.992, 6.276, 3.253], [0.251, 6.328, 11.298], [3.667, 4.459, 11.936], [7.471, 1.929, 13.859], [13.843, 12.986, 11.412], [3.599, 1.405, 14.003], [3.066, 1.281, 3.491], [7.629, 8.155, 6.796], [3.061, 12.165, 10.543], [8.247, 9.572, 11.597], [3.124, 5.793, 8.5], [11.532, 9.955, 11.445], [6.277, 2.756, 10.116], [11.633, 12.493, 0.009], [2.875, 9.01, 1.303], [2.076, 2.233, 7.505], [6.332, 5.224, 6.223], [2.272, 9.457, 7.821], [2.506, 6.676, 4.838], [13.259, 8.43, 0.25], [10.504, 11.881, 3.966], [1.363, 10.07, 12.793], [14.091, 0.937, 4.97], [0.441, 13.886, 1.136], [7.13, 12.238, 3.361], [1.995, 1.253, 11.218], [5.677, 6.565, 0.136], [6.144, 8.219, 3.428], [4.092, 12.692, 1.119], [6.017, 11.165, 6.666], [13.047, 12.176, 7.997], [5.386, 7.175, 10.873], [8.722, 2.955, 4.811], [12.576, 8.575, 8.12], [5.854, 1.391, 6.365], [9.479, 8.701, 0.441], [5.688, 3.825, 2.938], [7.94, 12.597, 13.811], [8.166, 5.959, 9.586], [6.53, 12.761, 9.845], [0.833, 3.992, 14.204], [10.585, 5.346, 6.526], [12.262, 3.004, 2.554]]}}, "structure_relaxed_by_dft": {"cubic_cell_side_angstrom": 14.284, "positions_angstrom": {"As": [[8.521, 1.521, 9.029], [14.031, 12.55, 2.942], [7.653, 4.996, 4.124], [10.259, 9.023, 10.101], [10.446, 7.756, 2.245], [11.672, 11.11, 5.974], [8.151, 10.528, 6.565], [6.462, 9.444, 10.424], [8.481, 10.415, 4.114], [4.924, 7.949, 13.48], [8.523, 13.902, 10.628], [1.217, 4.107, 8.656], [2.981, 3.462, 14.079]], "P": [[12.499, 13.973, 4.003], [1.739, 3.197, 10.801], [9.08, 0.612, 14.022], [12.666, 0.176, 0.254], [14.053, 3.434, 11.827], [11.674, 0.857, 2.169], [5.294, 10.592, 12.138], [10.027, 6.63, 10.373], [12.522, 7.197, 1.157], [3.315, 10.126, 11.246]], "Sb": [[6.412, 11.294, 0.998], [5.163, 13.068, 11.364], [4.873, 8.775, 5.56], [11.894, 0.065, 11.129], [4.148, 12.636, 4.603], [0.932, 7.235, 6.806], [2.218, 7.752, 13.256], [8.66, 4.141, 7.257], [0.964, 11.048, 5.943], [5.125, 0.667, 1.449], [12.118, 5.415, 9.285], [4.519, 3.005, 4.732], [12.107, 10.909, 1.966], [0.477, 13.584, 9.227], [12.124, 2.88, 5.166], [8.244, 7.339, 13.809], [4.366, 6.344, 2.416], [13.979, 9.457, 10.256], [0.918, 5.079, 3.262], [4.193, 0.783, 7.877], [7.822, 3.891, 11.654]], "Se": [[2.644, 10.531, 3.974], [9.318, 5.782, 1.418], [13.286, 9.628, 4.834], [14.17, 4.403, 5.599], [9.957, 2.878, 10.523], [9.459, 0.375, 2.046], [10.271, 9.231, 6.374], [12.855, 1.095, 8.942], [10.382, 12.656, 9.784], [2.495, 13.661, 6.431], [10.158, 6.002, 12.545], [13.06, 6.549, 3.293], [13.749, 5.637, 11.65], [3.251, 4.484, 11.897], [7.868, 2.476, 14.049], [14.021, 12.95, 11.64], [3.966, 1.361, 13.511], [3.173, 1.523, 2.946], [7.188, 8.331, 6.784], [3.143, 11.995, 9.938], [8.519, 9.663, 11.708], [2.431, 6.156, 8.695], [11.879, 9.305, 11.832], [6.454, 2.343, 9.953], [11.616, 12.508, 14.19], [2.155, 7.572, 1.561], [2.286, 2.512, 7.2], [6.364, 5.168, 6.22], [2.14, 9.385, 7.616], [2.626, 6.353, 4.823], [13.561, 9.163, 0.646], [10.182, 12.13, 4.294], [2.044, 10.397, 13.117], [14.033, 1.075, 4.815], [0.384, 13.992, 1.137], [7.022, 12.24, 3.318], [2.366, 1.131, 10.679], [5.397, 5.72, 0.007], [5.933, 8.331, 3.105], [4.141, 12.554, 0.939], [5.345, 11.208, 6.437], [13.254, 11.284, 8.549], [5.562, 7.34, 11.239], [8.962, 3.098, 4.788], [12.805, 7.857, 8.501], [5.939, 1.148, 5.932], [9.614, 9.322, 0.59], [6.163, 3.598, 2.779], [7.676, 13.016, 13.636], [8.103, 6.072, 9.505], [6.83, 12.735, 9.383], [0.539, 2.99, 13.903], [10.758, 5.549, 6.798], [12.088, 3.028, 2.439]]}}, "run_times": ["melt and quench on a learned NEP in LAMMPS, and an anneal on PET-MAD-S 1.6, 6 runs (98 to 102 atoms): 1,083 to 1,347 s each on 4 vCPUs (AMD EPYC).", "r²SCAN+rVV10 relaxation in VASP, 6 runs (98 to 102 atoms): 519 to 1,763 s each on 16 vCPUs (AMD EPYC, Intel Xeon).", "r²SCAN response to a field in VASP, 4 runs (98 to 102 atoms): 1,287 to 3,943 s each on 16 vCPUs (AMD EPYC, Intel Xeon).", "r²SCAN+rVV10 force constants in VASP, 4 runs (98 to 102 atoms): 393 to 670 s each on 16 vCPUs (AMD EPYC, Intel Xeon).", "r²SCAN+rVV10 elastic constants in VASP, 6 runs (98 to 102 atoms): 600 to 1,139 s each on 16 vCPUs (AMD EPYC, Intel Xeon).", "HSE06 levels in VASP, 4 runs (98 to 102 atoms): 195 to 234 s each on 16 vCPUs (Intel Xeon).", "r²SCAN optical spectrum in VASP, 4 runs (98 to 102 atoms): 426 to 495 s each on 16 vCPUs (Intel Xeon)."]}